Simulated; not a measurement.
{"formula": "Rb2OsI2Br4", "space_group": "Fmmm", "property": "orbital make-up of the electronic states", "method": {"name": "r²SCAN+rVV10, with Löwdin's projections of the states", "program": "our DFT code", "known_error": "In our tests on 61 crystals, our DFT code and VASP agreed within 0.05 eV on a centre and 1 point on a share nine times in ten, but another choice of orbitals often changes a share by 10 to 60% of itself, and typically moves a centre by 0.1 eV, or by 0.3 for an early metal's d and 0.7 for a metal's p."}, "notes": ["Our DFT code projects the states on free atoms' orbitals, made orthogonal by Löwdin's method, and our own script averages over energy, so counts and shares are approximate.", "A shell's centre is the mean energy of the middle 80% of its filled states, over all its element's atoms, and its marks are the means around their 10% and 90% points. Its count includes its share of the bonds, so a formally empty shell has one too.", "Energies are from the valence-band top, and states are counted down to −12 eV, or −17 for Rb 4p, I 5p and Br 4p. A shell may have gaps between its marks, so its centre is a mean and needn't be a level. Weight in a distant band can pull a mark far out, and the centre too.", "The shares of the highest filled and the lowest empty state are means over any states that are degenerate with them. Those within 0.3 eV can differ, since a flatter band nearby can outweigh that state.", "The rest of the states lies in shells that aren't named, such as most elements' outer s, or in no orbital, as between the atoms. Most metals' empty p shells aren't projected on, so their neighbours' counts and shares take in part of that weight.", "These states are calculated without spin–orbit coupling, which would split Br 4p, I 5p, Os 5d and Rb 4p.", "The remaining notes are on the crystal's structure and ground state.", "Without a U, the gap in r²SCAN+rVV10 of a compound with moments on an open d shell can be several times too narrow.", "The magnetic orders were compared without spin–orbit coupling, which is strong on Os, and can change which is lowest.", "r²SCAN+rVV10 can choose the wrong magnetic order, or give one to a crystal that really has none."], "caution": "The crystal's structure or ground state is in some doubt; see the notes after the results.", "values": {"filled_shells": {"Rb 4p": {"electrons_per_atom": 6.0, "centre_eV": -10.58, "lower_mark_eV": -10.6, "upper_mark_eV": -10.5}, "Os 5d": {"electrons_per_atom": 6.3, "centre_eV": -3.25, "lower_mark_eV": -4.9, "upper_mark_eV": -0.5}, "I 5p": {"electrons_per_atom": 5.3, "centre_eV": -2.16, "lower_mark_eV": -4.3, "upper_mark_eV": -1.0}, "Br 4p": {"electrons_per_atom": 5.4, "centre_eV": -2.89, "lower_mark_eV": -4.9, "upper_mark_eV": -1.3}}, "shares_within_0.3_eV_of_the_valence_band_top_percent": {"Os 5d": 61, "I 5p": 20, "Br 4p": 17, "the rest": 2}, "shares_within_0.3_eV_of_the_conduction_band_bottom_percent": {"Os 5d": 70, "Br 4p": 21, "I 5p": 7, "the rest": 3}, "shares_of_the_highest_filled_state_percent": {"Os 5d": 60, "I 5p": 22, "Br 4p": 18, "the rest": 1}, "shares_of_the_lowest_empty_state_percent": {"Os 5d": 72, "Br 4p": 15, "I 5p": 9, "the rest": 4}}, "structure": {"cell": {"a": 10.156, "b": 10.909, "c": 10.98}, "sites": [["Rb", "8f", 0.25, 0.25, 0.25], ["Os", "4a", 0, 0, 0], ["I", "8h", 0, 0.2476, 0], ["Br", "8g", 0.2426, 0, 0], ["Br", "8i", 0, 0, 0.2296]], "relaxed_in": "r²SCAN+rVV10", "starting_structure": "a calculated one from the Alexandria database"}, "ground_state": {"method": "r²SCAN+rVV10", "program": "our DFT code", "energy_above_hull_meV_per_atom": 30, "magnetic_order": "antiferromagnetic"}, "notes_on_the_results": {"notes": ["The highest energy at which Rb 4p holds most of the states is −10.46 eV, and the next band begins 4.40 eV above that.", "The remaining notes are on the crystal's structure and ground state.", "The crystal's relaxation began in space group I4/mmm with 9 atoms in the primitive cell, and didn't keep that symmetry.", "Against the structure on which the magnetic orders were first compared, the lowest one's relaxation strains the crystal by up to 4.6% and shifts atoms by up to 0.09 Å.", "By the formula's charges, its Os has four 5d electrons, and in an octahedron spin–orbit coupling usually leaves such an ion with no moment (J = 0). So the real crystal may well have no moments on Os, and no order of them. In our tests K₂OsBr₆ and Ba₂YIrO₆ kept their moments even with the coupling, though both are really non-magnetic (Warzanowski et al., doi:10.1103/PhysRevB.108.125120, 2023; and Hammerath et al., arXiv:1707.06027, 2017)."]}, "run_times": {"this_property": ["Our DFT code, r²SCAN+rVV10 single point with density of states (18 atoms, 48 k-points, 294-point k-mesh for the density of states, spin-polarised): 2.3 min on 16 vCPUs (Intel Xeon)."]}}